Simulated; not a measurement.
{"formula": "Ta3W3B4", "space_group": "Amm2", "property": "electric field gradients and quadrupole couplings", "method": {"name": "r²SCAN", "program": "dft", "known_error": "In our tests on 74 crystals, 83 quadrupole couplings of various elements lay typically 10% from the measured ones, and within 25% four times in five, though small ones can be far off."}, "notes": ["The gradients are for atoms at rest. Vzz is the tensor's principal value of largest size. A coupling is the size of eQVzz/h, for the isotope's tabulated quadrupole moment Q (Stone, IAEA, INDC(NDS)-0833, 2021). A site's number counts its element's sites in the structure's order.", "Spin–orbit coupling is left out, which can move the gradients at and beside Ta and W. In our tests it moved some heavy elements' by next to nothing, and Bi's in Bi₂Se₃ by over half.", "We haven't compared a gradient at W1 and W2 with measurement, so the known error doesn't cover it."], "caution": "Some of these results are doubtful; see the notes after them.", "structure": {"cell": {"a": 3.252, "b": 8.61, "c": 8.554}, "sites": [["Ta", "2a", 0, 0, 0], ["Ta", "4d", 0, 0.1767, 0.3259], ["W", "2a", 0, 0, 0.6502], ["W", "4e", 0.5, 0.2488, 0.5761], ["B", "2b", 0.5, 0, 0.2125], ["B", "2b", 0.5, 0, 0.4403], ["B", "4e", 0.5, 0.111, 0.8235]], "relaxed_in": "r²SCAN", "starting_structure": "a calculated one from the Alexandria database"}, "values": {"sites": {"Ta1": {"Vzz_1e21_V_per_m2": -11.2, "asymmetry": 0.08, "isotope": "181Ta", "quadrupole_coupling_size_MHz": 862, "highest_NQR_line_MHz": 185}, "Ta2": {"Vzz_1e21_V_per_m2": -9.56, "asymmetry": 0.27, "isotope": "181Ta", "quadrupole_coupling_size_MHz": 733, "highest_NQR_line_MHz": 156}, "W1": {"Vzz_1e21_V_per_m2": -15.2, "asymmetry": 0.74}, "W2": {"Vzz_1e21_V_per_m2": -1.36, "asymmetry": 0.84}, "B1": {"Vzz_1e21_V_per_m2": 0.36, "asymmetry": 0.07, "Vzz_axis": "along c (towards a neighbouring B)", "isotope": "11B", "quadrupole_coupling_size_MHz": 0.357, "highest_NQR_line_MHz": 0.179}, "B2": {"Vzz_1e21_V_per_m2": 0.39, "asymmetry": 0.47, "Vzz_axis": "along c (towards a neighbouring B)", "isotope": "11B", "quadrupole_coupling_size_MHz": 0.378, "highest_NQR_line_MHz": 0.196}, "B3": {"Vzz_1e21_V_per_m2": 0.24, "asymmetry": 0.57, "Vzz_axis": "at 17° to its shortest bond (to B)", "isotope": "11B", "quadrupole_coupling_size_MHz": 0.238, "highest_NQR_line_MHz": 0.125}}}, "ground_state": {"method": "r²SCAN", "program": "dft", "energy_above_hull_meV_per_atom": 5, "magnetic_order": "none"}, "notes_on_the_results": {"notes": ["By Löwdin's projections, B1's p orbital along the axis of Vzz holds 0.86 electrons, and the two across it 0.95 each on average; B2's p orbital along the axis of Vzz holds 0.86 electrons, and the two across it 0.95 each on average; B3's p orbital along the axis of Vzz holds 0.87 electrons, and the two across it 0.94 each on average. These counts move charge from anions to cations, so they compare only between sites with like neighbours, and to about 0.03 electron. In our tests an imbalance of under 0.2 electron followed the gradient poorly.", "At Ta1, Ta2, W1 and W2, a coarser mesh of k-points may change the gradient by up to a quarter, or by 0.04 × 10²¹ V/m² where it is small.", "Where the asymmetry is near 1, Vzz's sign and axis say little.", "The remaining notes are on the crystal's structure and ground state.", "Learned potentials relaxed some other structures of this formula and put them higher, and DFT didn't calculate them, so one may still be lower."]}, "run_times": {"this_property": ["r²SCAN single point with electric field gradients, 2 runs (10 atoms): 17 s (1,584 k-points) and 31 s (3,328 k-points) on 16 vCPUs (AMD EPYC).", "r²SCAN single point (10 atoms, 704 k-points): 30 s on 4 vCPUs (AMD EPYC).", "Together these used 15 vCPU-minutes."]}}